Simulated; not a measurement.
{"formula": "KBOF2", "space_group": "P2_1/c", "property": "point defect", "of": {"defect": "Cl on O's site", "site": ["O", "4e", 0.1414, 0.2386, 0.6256]}, "method": {"name": "r²SCAN supercell at one k-point, searched from several starting structures in PBEsol, corrected for its size, and set against HSE06's band edges", "program": "VASP 6.6.1, with our DFT code for the band edges and the permittivity, and pydefect 0.10.1 for the correction"}, "notes": ["Only the nearest neighbours are listed, so longer bonds may be left out.", "The remaining notes are on the crystal's structure and ground state.", "The gap in r²SCAN is typically 20 to 30% too narrow, by our tests."], "caution": "Some of these results are doubtful; see the notes after them.", "structure": {"cell": {"a": 9.732, "b": 6.919, "c": 15.077, "beta": 128.7}, "sites": [["K", "4e", 0.1039, 0.0928, 0.431], ["K", "4e", 0.2852, 0.5664, 0.5823], ["K", "4e", 0.347, 0.7163, 0.8527], ["B", "4e", 0.0844, 0.1476, 0.1762], ["B", "4e", 0.2859, 0.1079, 0.6913], ["B", "4e", 0.346, 0.2332, 0.8654], ["O", "4e", 0.1414, 0.2386, 0.6256], ["O", "4e", 0.1999, 0.1392, 0.2967], ["O", "4e", 0.3576, 0.0828, 0.8062], ["F", "4e", 0.051, 0.549, 0.6313], ["F", "4e", 0.0896, 0.7152, 0.3665], ["F", "4e", 0.2292, 0.5818, 0.1357], ["F", "4e", 0.3431, 0.1514, 0.9531], ["F", "4e", 0.421, 0.1662, 0.6827], ["F", "4e", 0.4902, 0.6547, 0.0692]], "relaxed_in": "r²SCAN", "starting_structure": "a measured one from the Crystallography Open Database"}, "values": {"stable_charges": null, "transition_levels": null, "formation_energy_with_fermi_level_at_valence_band_top_eV": null, "formation_energy_with_fermi_level_in_mid_gap_eV": null}, "ground_state": {"method": "r²SCAN", "program": "our DFT code", "energy_above_hull_meV_per_atom": 0, "magnetic_order": "none"}, "notes_on_the_results": {"notes": ["Charges from +1 to −1 were calculated, in a supercell of 120 atoms whose images lie 11.9 Å apart. There, at one mean-value k-point, away from Γ, VASP relaxed 13 defect structures with PBEsol, and then, with r²SCAN, the best at each charge that the defect held. A relaxation stops, often at its first step in the second functional, once it is predicted to gain under 4 meV more in the first or 8 meV in the second, and that gain is counted. One that runs out of steps may have up to 50 meV left. The size correction (after Kumagai and Oba) uses a static permittivity of 4.8 to 5.6 by axis. Of three sites it is on the one that is lowest at a charge of +1, by 0.09 and 0.34 eV in PBEsol. Its other charges were started only there, and on another site its levels may differ.", "The band edges are HSE06's, by our DFT code, 8.1 eV apart. Aligned by the mean electrostatic potential, HSE06's valence-band top lies 0.93 eV below r²SCAN's, and its conduction-band bottom 0.23 eV above r²SCAN's, whose gap is 6.96 eV with the supercell's settings. Unless it is said below, a deep level stays put while those edges move, so its depth changes by that edge's shift.", "The defect's levels aren't settled, since at a charge of −1 the whole cell rearranged. Started from the same rearrangement, the perfect supercell gains nothing that matters in PBEsol, so the rearrangement is the defect's own, and reaches too far for this cell.", "The study goes on without counting those runs of the defect, so none of the numbers below is settled. As the Fermi level rises through the gap, the defect's charge goes from +1 to 0, then −1. (+1/0) lies 6.01 eV above the valence-band top and 2.10 eV below the conduction-band bottom. (0/−1) lies 6.82 eV above the valence-band top and 1.29 eV below the conduction-band bottom. A missing state could only deepen the donor level.", "At a charge of +1, it has 2 B at 2.13 to 2.16 Å and 2 K at 3.01 to 3.04 Å, where O had 2 B at 1.43 Å and 2 K at 2.90 to 2.94 Å, and lies 0.5 Å off the site. At a charge of 0, with one unpaired electron and 60% of the atoms' spin on one B, it has 1 B at 1.92 Å, where O had 2 B at 1.43 Å (of which 1 B is now 3.03 Å away), and lies 1.0 Å off the site, and one F atom has moved 1.5 Å away from the defect's site. At a charge of −1, it has 1 B at 1.90 Å, where O had 2 B at 1.43 Å (of which 1 B is now 3.25 Å away), and lies 1.3 Å off the site, and 2 F atoms have moved 1.4 to 1.8 Å away from the defect's site.", "Formation energy, not settled: 2.29 eV with the Fermi level in mid-gap (−1.76 eV at the valence-band top and 2.96 eV at the conduction-band bottom), under the conditions of growth that favour the defect most, with chemical potentials, counted from the elements at 0 K, of −2.66 eV for Cl and −4.20 eV for O, in equilibrium with solid KBF₄ from the Materials Project, solid B₆O from the Materials Project, solid KCl from the Materials Project and solid K₅B₁₉O₃₁ from the Materials Project. Where the energy is below zero, the defect would form until it had moved the Fermi level.", "At a charge of 0 the defect can capture a hole from the valence-band top, which frees 6.01 eV. Its luminescence isn't settled, since its levels aren't, so these numbers are only for information. The atoms then move, by 10.5 amu^½ Å in mass-weighted distance, and give 3.35 eV to phonons, so the emission peaks at 2.66 eV. Of that relaxation, 0.50 eV is the correction for the cell's size, mostly for the ions' polarisation beyond it. The motion and its forces are only those within the cell. By the forces that set off that motion, the phonons' mean energy is 77 meV, and so the Huang–Rhys factor is 43. That makes the band 1.20 eV wide at half its height in the cold, and 1.26 eV at 300 K. The two states' parabolas cross 0.53 eV up, which is the classical barrier to capture without light. Any error in HSE06's gap passes into these energies.", "At a charge of −1 at least one starting structure didn't settle, or rearranged the whole cell, and is left out.", "These further numbers aren't settled. Another state at a charge of −1 isn't counted, since the whole cell rearranged. If it is counted, then by r²SCAN's own states, at +1, 0 and −1, (+1/−1) lies 2.84 eV below the conduction-band bottom."], "on_the_method": {"known_error": "Twenty donors' levels were 0.15 eV from measured ones on average, but the seven deeper than 0.1 eV were 0.4 off and the worst 1.4; formation energies were 0.5 eV off for Schottky and Frenkel pairs, nearly all in halides, and a like calculation of neutral oxygen vacancies was 0.8 eV off."}}, "run_times": {"this_property": ["Our DFT code, r²SCAN single point (60 atoms, 12 k-points): 32 s on 4 vCPUs (Intel Xeon Platinum 8375C).", "Our DFT code, HSE06 single point (60 atoms, 8 k-points): 3.5 min on 32 vCPUs (Intel Xeon).", "Our DFT code, r²SCAN single point with band energies (60 atoms, 45 k-points, bands at 4 k-points): 18 s on 16 vCPUs (Intel Xeon).", "Our DFT code, r²SCAN DFPT Γ-point phonons, permittivity and Born charges with their ground state (60 atoms, 12 k-points, further k-points of its own for the field's response): 9 s on one H100 GPU.", "pydefect, finite-size charge corrections, 16 runs: 2 to 3 s each on 4 vCPUs, summing to 37 s.", "Its runs, timed or not, include those on the perfect crystal, and any on an element, but not those behind its hull of competing phases."]}}